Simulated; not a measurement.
{"formula": "Ba4AsNI2", "space_group": "P2/m", "property": "refractive index and optical absorption", "method": {"name": "r²SCAN+rVV10 by independent particles, moved to HSE06's gap, without excitons, local fields, phonons or spin–orbit coupling", "program": "dft", "known_error": "In our tests on 54 crystals with direct gaps over 1.2 eV, it missed the refractive index measured below the gap by 3% on average, while Abbe numbers were about a quarter too high, and absorption near the edge was often only half the measured."}, "notes": ["If p, d or f levels of I form a band edge, spin–orbit coupling mixes them, which can brighten a weak or forbidden transition, though not one that parity forbids, and can shrink the spread between polarisations.", "The onsets share the error of HSE06's gap. In our tests on 150 semiconductors to which it gave 1 to 4 eV, HSE06 missed the measured gap by 0.3 eV on average, and was up to about 1 eV too narrow in ionic ones.", "The remaining notes are on the crystal's structure and ground state.", "The gap in r²SCAN+rVV10 is typically 20 to 30% too narrow, by our tests."], "caution": "Some of these results are doubtful; see the notes after them.", "values": {"refractive_index_at_long_wavelengths": 2.37, "electronic_permittivity": 5.61, "refractive_index_at_589_nm": 2.69, "refractive_index_at_589_nm_by_polarisation": {"along b": 2.65, "at 9° from c": 2.69, "nearly perpendicular to the bc plane": 2.73}, "birefringence_at_long_wavelengths": 0.04, "birefringence_at_589_nm": 0.082, "abbe_number": null, "onset_of_direct_absorption_at_1_per_μm_eV": 1.77, "onset_above_band_gap_eV": 0.16, "onset_of_direct_absorption_at_10_per_μm_eV": 2.56, "direct_absorption_at_589_nm_per_μm": 3.3, "efficiency_of_an_ideal_solar_cell_0.5_μm_thick_by_direct_absorption_percent": 25.1}, "structure": {"cell": {"a": 7.769, "b": 4.516, "c": 8.718, "beta": 107.93}, "sites": [["Ba", "2m", 0.2899, 0, 0.813], ["Ba", "2n", 0.2679, 0.5, 0.1885], ["As", "1a", 0, 0, 0], ["N", "1e", 0.5, 0.5, 0], ["I", "1f", 0, 0.5, 0.5], ["I", "1g", 0.5, 0, 0.5]], "relaxed_in": "r²SCAN+rVV10", "starting_structure": "a calculated one from the Alexandria database"}, "ground_state": {"method": "r²SCAN+rVV10", "program": "dft", "energy_above_hull_meV_per_atom": 60, "magnetic_order": "none"}, "notes_on_the_results": {"notes": ["Every transition is moved up by 0.45 eV, which makes the least direct gap 1.61 eV, as in HSE06. That is also its band gap.", "The transition across r²SCAN+rVV10's least direct gap, at Γ, is weak: its Kane energy 2|p|²/m is 0.08 eV, as a mean over polarisations. The first transition at that point whose mean Kane energy is 1 eV or more lies 1.89 eV higher.", "Some polarisation reaches 1 per μm at 1.67 eV, and at 2.00 eV all of them do, a spread of 0.33 eV. The first polarisation lies along b and the last at 15° from c, 90° apart.", "Up to 9 eV, the mean ε₂, smoothed by 0.1 eV, has peaks of 5.5 at 4.3 eV and 5.7 at 7.5 eV.", "Light of 589 nm lies above the direct gap, so the index there is the real part of a complex one, which we haven't tested and which can change fast with the wavelength. The mean index rises by 0.2204 from 656 to 486 nm, for an Abbe number of 7.7, which doesn't count, since the crystal absorbs at or near those wavelengths.", "Sunlight (AM1.5G) offers 25.1 mA/cm² above the band gap of 1.61 eV, of which a film 500 nm thick on a mirror, with no reflection at its front, absorbs 20.9. With only the radiative loss of a perfect absorber with that gap, a film's efficiency would be 25.1%."]}, "run_times": {"this_property": ["HSE06 single point with band energies (8 atoms, 48 k-points, bands at 6 k-points): 36 s on 16 vCPUs (Intel Xeon).", "r²SCAN+rVV10 single point with independent-particle optics (8 atoms, 60 k-points, 30-point k-mesh for the optics, 117 bands, k·p interpolation between the k-points): 72 s on 4 vCPUs (Intel Xeon).", "r²SCAN+rVV10 single point with independent-particle optics (8 atoms, 60 k-points, 1 k-point for the optics, 35 empty bands): 44 s on 4 vCPUs (Intel Xeon).", "Together these used 17 vCPU-minutes."]}}